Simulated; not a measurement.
{"film": "amorphous In–Ga–Zn oxide (In:Ga:Zn = 3:2:1)", "atoms_in_a_cell": {"In": 36, "Ga": 24, "Zn": 12, "O": 102}, "method": "Plane-wave PAW calculations in our DFT code, on periodic amorphous cells of about 72 metal atoms, which a learned potential quenched and r²SCAN relaxed. The other methods are single points there, and the nuclei are at rest. DD-PBE0 has 1/ε∞ of exact exchange, and HISS is a double range-separated hybrid. DD-RSH-CAM has Thomas and Fermi's range here, counting the d shells, which isn't fitted to ε(q) as the published method's is. In the gaps that share is 0.267 and that range 1.28 Å⁻¹, while for ε∞ DD-PBE0's share is 1.11 over r²SCAN's ε∞ of the cell. The structures are from the one k-point (¼, ¼, ¼), and the levels and masses from a 2×2×2 mesh that includes Γ. Permittivities are by perturbation theory, with the field on a shifted 2×2×2 mesh. The middle of the smooth cutoff is at 540 eV, or 510 in the hybrids and 570 in TASK, and the ageing's trials were at 330.", "film's_making": "The film is modelled by 8 cubic, periodic and stoichiometric cells of 174 atoms, with no surface and no hydrogen of their own. A learned potential cooled each from a melt, at 10 K/ps from 1,900 to 700 K, at no pressure. r²SCAN relaxed the cells to zero pressure, though a cube keeps a shear stress of about 1 GPa, and aged them: it put a vacancy (neutral, and +2) or a proton at each O, or a hydride beside each metal atom, relaxed, undid that and relaxed again, and kept any form that was over 0.04 eV lower with no O–O or metal–metal bond. A wider search can still find lower ones. A sputtered or ALD film isn't made so, and its structure may differ.", "definitions": "The gap is from the highest filled level to the lowest empty one. The former is a localised tail state, so it isn't a Tauc gap. An edge's zero is the electrostatic potential within 0.5 Å of the O nuclei, less the free atom's, as a mean. It depends on the PAW datasets, so only changes between films in one method mean anything. Those aren't band offsets, since the zero moves with O's neighbours, as a core level does. The mass is the mean of three at the conduction band's minimum, with no carriers. The ions' part is harmonic and at fixed strain, and one soft mode can raise it greatly, so a film's is its cells' median. A metal atom is bonded to each O within 2.65 Å for In, 2.4 for Ga and 2.5 for Zn. The number of atoms that a state is spread over is the inverse of the sum of their shares' squares. Bragg strength is the mean of the three largest |⟨exp(ik·r)⟩|², and crystal-like atoms are counted by Steinhardt's q₆, each for the more ordered of the cations and the anions. A cell that passed 0.35 or 25% was dropped.", "known_errors": "In one cell of InGaZnO₄, Γ alone gave gaps within 0.05 eV (1.1%) of this mesh's in r²SCAN, TASK, HSE06, PBE0, DD-RSH-CAM and G₀W₀, and finer meshes raised r²SCAN's ε∞ by 0.4%. G₀W₀'s gap there, at Γ, was 21% wider from HSE06 than from r²SCAN. Before any ageing, eight cells of InGaZnO₄ that were three times as large had mean gaps at Γ 11 ± 4% narrower in r²SCAN and 7 ± 2% in HSE06 than eight of this size (with standard errors). So the gap isn't converged in size, probably since a larger cell holds a deeper tail state. In r²SCAN those cells were 1.3 ± 0.8% denser, and their mean bonds 0.1 to 0.2% longer. For ten cells drawn at random across the films, r²SCAN in VASP (at 600 eV, with its own PAW datasets) gave gaps at Γ 1.2 to 2.7% narrower than our DFT code's, and pressures of 0.8 to 1.1 GPa, which our DFT code's stiffnesses turn into 0.8 to 1.2% more volume. With harder datasets, at 750 eV and Γ alone, one of them had −0.6 GPa.", "lab_check": "Against measured films, r²SCAN's densities of InGaZnO₄, In₂O₃ and Ga₂O₃ were 2.3% off and the peaks of six bond lengths 0.9% (root mean squares), within our bars of 5 and 2%. Ten measured gaps, of eight compositions from In:Ga:Zn 1:0:1 to Ga₂O₃, were compared with the nearest of ours. On average HSE06's were 21% too narrow, which misses our bar of 15%, r²SCAN's 56%, TASK's 25% and those of G₀W₀ on r²SCAN 6%, while HISS's were 8% too wide, DD-PBE0's 9% and DD-RSH-CAM's 34%. A measured gap is an extrapolated onset, which leaves out the tail states that set these. HSE06's changes with composition were off by 18% of the measured changes (0.14 eV), within our bar of 50%. With no bar set, for InGaZnO₄ and Ga₂O₃ the root of DD-PBE0's ε∞ was 3 to 5% under the refractive index at 620 to 980 nm, and that ε∞ with the ions' part was 1 and 10% over the static permittivity. The masses and edges weren't checked.", "cell": 5, "structure_in_r²SCAN": {"cube's_side_Å": 12.9798, "positions_Å": ["In 4.667 11.322 4.182", "In 8.061 3.309 0.506", "In 10.917 5.042 0.710", "In 3.478 8.445 9.866", "In 5.710 5.002 11.434", "In 7.618 10.252 3.987", "In 11.346 2.747 3.168", "In 12.467 12.175 7.663", "In 0.021 6.280 3.039", "In 12.838 9.480 10.220", "In 5.606 7.629 3.954", "In 0.054 9.476 2.636", "In 12.384 4.269 10.686", "In 10.661 9.777 7.572", "In 8.211 7.582 0.513", "In 11.320 2.911 7.398", "In 2.771 5.335 11.903", "In 0.274 0.415 1.548", "In 1.190 4.165 5.993", "In 6.392 0.555 6.007", "In 4.539 2.934 0.747", "In 2.814 3.894 8.939", "In 8.269 4.205 6.348", "In 8.324 8.377 9.654", "In 5.042 3.699 6.182", "In 8.197 5.196 3.221", "In 11.370 12.007 4.193", "In 9.037 4.853 10.192", "In 12.359 0.117 11.163", "In 2.451 9.026 4.627", "In 1.529 10.891 12.931", "In 3.405 6.558 6.639", "In 9.912 10.856 1.297", "In 2.211 1.699 11.627", "In 3.404 1.628 3.565", "In 7.089 0.166 2.288", "Ga 2.191 11.661 9.729", "Ga 7.446 10.788 11.867", "Ga 4.182 11.175 7.293", "Ga 0.460 1.323 5.269", "Ga 7.279 2.290 8.709", "Ga 0.662 1.600 8.823", "Ga 9.830 2.109 10.508", "Ga 4.578 11.379 11.489", "Ga 0.190 7.494 12.961", "Ga 1.826 11.851 3.464", "Ga 9.170 1.713 4.811", "Ga 4.614 10.160 1.641", "Ga 9.542 0.250 7.927", "Ga 7.569 10.921 8.217", "Ga 10.778 6.261 7.843", "Ga 5.710 5.783 1.484", "Ga 10.702 7.284 10.809", "Ga 10.041 1.105 0.561", "Ga 6.720 5.964 8.313", "Ga 5.295 8.214 12.280", "Ga 3.189 4.993 3.355", "Ga 0.939 3.755 1.134", "Ga 10.067 8.168 3.500", "Ga 5.698 8.683 7.303", "Zn 4.268 1.116 8.919", "Zn 3.030 1.083 6.382", "Zn 5.945 1.229 11.581", "Zn 8.427 7.872 6.094", "Zn 10.896 5.207 4.838", "Zn 10.110 10.863 10.600", "Zn 1.502 9.279 7.612", "Zn 2.856 7.466 1.578", "Zn 6.166 2.837 3.552", "Zn 12.618 7.584 5.722", "Zn 4.047 12.975 1.079", "Zn 0.931 6.369 8.981", "O 9.348 3.584 4.444", "O 8.797 3.259 11.508", "O 0.904 10.445 4.377", "O 8.580 9.420 7.645", "O 6.511 11.775 4.921", "O 10.731 3.423 9.536", "O 6.538 8.429 5.689", "O 3.731 12.463 10.265", "O 4.005 4.177 10.595", "O 6.934 6.809 2.596", "O 4.259 6.316 2.600", "O 3.634 11.205 0.133", "O 3.852 7.534 4.919", "O 3.198 10.381 2.943", "O 9.151 9.171 4.776", "O 5.143 5.383 7.480", "O 2.481 1.827 9.545", "O 7.991 3.991 8.489", "O 3.920 3.455 2.728", "O 4.283 8.556 0.834", "O 1.833 6.699 0.111", "O 10.560 0.990 11.725", "O 11.671 1.049 8.365", "O 10.439 4.748 6.765", "O 1.982 2.344 5.049", "O 6.242 3.065 12.385", "O 10.462 0.913 3.798", "O 9.641 1.651 6.611", "O 6.686 4.383 4.840", "O 5.426 1.491 2.133", "O 3.099 12.726 4.622", "O 1.042 0.086 12.504", "O 1.534 7.864 2.969", "O 6.206 12.176 11.871", "O 12.227 2.722 5.305", "O 11.451 4.784 2.898", "O 11.953 11.091 11.284", "O 1.010 0.522 6.877", "O 9.491 6.495 4.228", "O 6.715 4.126 2.016", "O 0.468 3.188 7.827", "O 5.810 9.546 3.144", "O 4.001 8.164 7.855", "O 5.796 10.452 7.898", "O 1.487 8.165 9.311", "O 5.358 11.851 2.070", "O 10.691 5.490 11.503", "O 12.691 4.286 12.860", "O 0.478 9.207 0.570", "O 9.086 7.849 11.593", "O 12.432 7.721 11.305", "O 0.153 2.122 10.667", "O 11.143 11.497 6.161", "O 8.896 5.443 1.084", "O 10.659 9.047 9.724", "O 12.010 6.822 1.209", "O 11.021 7.780 6.819", "O 1.522 4.898 2.508", "O 0.818 11.415 1.862", "O 4.780 9.618 10.967", "O 6.554 7.808 8.704", "O 11.184 12.810 1.186", "O 4.105 1.217 12.501", "O 4.485 4.980 0.263", "O 1.754 10.325 10.928", "O 9.604 6.662 9.234", "O 1.439 8.015 6.220", "O 0.117 2.380 2.060", "O 2.343 3.304 0.018", "O 10.309 11.705 8.706", "O 8.751 1.267 9.296", "O 3.908 10.216 5.776", "O 4.523 0.006 7.217", "O 8.002 6.192 6.947", "O 8.195 1.134 0.769", "O 0.698 12.690 9.448", "O 8.422 11.576 2.592", "O 2.038 5.390 7.638", "O 1.392 4.933 10.338", "O 9.366 8.713 1.841", "O 12.761 10.140 8.135", "O 4.229 7.000 11.202", "O 12.880 5.648 5.175", "O 2.688 10.707 8.253", "O 7.915 10.480 10.043", "O 4.948 1.915 4.985", "O 11.896 7.997 3.857", "O 11.173 10.460 2.884", "O 5.914 1.668 9.707", "O 6.399 6.647 12.889", "O 3.186 4.829 5.203", "O 7.517 1.299 4.155", "O 10.187 2.864 1.243", "O 6.808 2.392 6.910", "O 0.213 0.096 3.914", "O 9.179 11.113 12.378", "O 3.708 2.693 7.453", "O 7.099 5.729 10.163", "O 7.860 12.514 7.380", "O 12.119 5.821 8.992", "O 2.443 0.457 2.135", "O 6.833 9.279 12.749"], "greatest_shear_stress_from_being_held_cubic_GPa": 1.7}, "network_in_r²SCAN": {"percent_of_atoms_by_their_number_of_bonds": {"In": {"4": 8, "5": 19, "6": 72}, "Ga": {"4": 67, "5": 25, "6": 8}, "Zn": {"4": 50, "5": 42, "6": 8}, "O": {"3": 46, "4": 51, "5": 3}}, "bonds'_quartiles_Å": {"In–O": [2.109, 2.172, 2.256], "Ga–O": [1.846, 1.872, 1.914], "Zn–O": [1.981, 2.032, 2.086]}, "percent_of_linked_polyhedra_that_share": {"a corner": 78, "an edge": 21, "a face": 2}, "radius_of_a_cell's_widest_void_to_the_nuclei_Å": 2.5, "Bragg_strength": 0.18, "percent_of_crystal-like_atoms": 2, "mean_Bader_charges_e": {"In": 1.95, "Ga": 1.94, "Zn": 1.33, "O": -1.3}}, "edge_states_in_HSE06": {"highest_filled": {"atoms_that_it_is_spread_over": 11, "percent_on": {"In": 2, "Ga": 1, "Zn": 12, "O": 85}}, "lowest_empty": {"atoms_that_it_is_spread_over": 154, "percent_on": {"In": 31, "Ga": 11, "Zn": 6, "O": 52}}}, "warnings_on_these_values": ["permittivities: soft_polar_mode"], "values": {"gap, in eV": {"r²SCAN": 1.36, "TASK": 2.33, "HSE06": 2.47, "HISS": 3.4, "DD-PBE0": 3.33, "DD-RSH-CAM": 4.17, "G₀W₀ on r²SCAN": 2.88}, "valence edge against a reference at the O atoms, in eV": {"r²SCAN": -10.23, "TASK": -10.75, "HSE06": -11.06, "HISS": -12.07, "DD-PBE0": -11.59, "DD-RSH-CAM": -12.46}, "conduction edge against a reference at the O atoms, in eV": {"r²SCAN": -8.87, "TASK": -8.43, "HSE06": -8.59, "HISS": -8.67, "DD-PBE0": -8.27, "DD-RSH-CAM": -8.28}, "electron's effective mass, in m₀": {"r²SCAN": 0.222, "TASK": 0.273, "HSE06": 0.244}, "optical permittivity ε∞": {"r²SCAN": 4.16, "DD-PBE0": 3.79}, "ions' part of the static permittivity": {"r²SCAN": 12.2}, "density, in g/cm³": {"r²SCAN": 6.24}, "mean In–O bond, in Å": {"r²SCAN": 2.188}, "mean Ga–O bond, in Å": {"r²SCAN": 1.902}, "mean Zn–O bond, in Å": {"r²SCAN": 2.051}, "mean number of bonds of In": {"r²SCAN": 5.64}, "mean number of bonds of Ga": {"r²SCAN": 4.42}, "mean number of bonds of Zn": {"r²SCAN": 4.58}, "mean number of bonds of O": {"r²SCAN": 3.57}}, "ageing_in_r²SCAN": {"trials": 378, "of_which_lowered_the_cell": 0, "lower_forms_taken": 0, "each_cell's_fall_in_energy_eV": [0.0], "like_trials_afterwards_at_random_sites": 24, "falls_of_over_0.04_eV_in_those": []}, "note_on_the_runs": "A run of the ageing, or of its test, holds dozens to hundreds of relaxations, of which only the longest gives the steps and atoms below. A figure in a warning there is one run's.", "run_times": ["anneals by molecular dynamics, and relaxations with a learned potential, and not DFT, 7 runs (174 atoms): 110 to 1,109 s each on one shared H100.", "r²SCAN relaxation of the atoms and the volume, in our DFT code (174 atoms): 35 s on 16 vCPUs (AMD EPYC).", "r²SCAN relaxations that age the cell, in our DFT code, 2 runs (173 atoms): 388 to 1,214 s each on one H200.", "permittivities by perturbation theory, in r²SCAN and then DD-PBE0, in our DFT code (174 atoms): 197 s on one H200.", "single points in r²SCAN, TASK, HSE06, HISS, DD-PBE0, DD-RSH-CAM, with the search for lower states, in our DFT code (174 atoms): 196 s on one H200.", "G₀W₀ on r²SCAN, in our DFT code (174 atoms): 48 s on one H200.", "effective masses by perturbation theory, in r²SCAN, TASK and HSE06, in our DFT code (174 atoms): 26 s on one H200.", "r²SCAN relaxations that test the cell's ageing, in our DFT code (173 atoms): 91 s on one H200."]}